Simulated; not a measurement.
{"formula": "LaRh2GaAs", "space_group": "P4/nmm", "property": "plasma frequency and Fermi velocity", "method": {"name": "r²SCAN", "program": "The DFT code and BoltzTraP2 26.3.1", "known_error": "In our tests on 28 metals, its plasma frequencies missed the measured ones by 13% in the median and were mostly too high, most of all in the magnets Fe and FeSn, at 1.7 and 2.6 times the measured."}, "notes": ["BoltzTraP2 interpolated the bands from 1768 irreducible k-points. The sums over the Fermi surface are at 300 K, without spin–orbit coupling. The plasma frequency is Drude's, unscreened. All electrons are taken to have one mean free path λ, which isn't calculated. Correlations that make electrons heavier are left out."], "structure": {"origin_choice": 2, "cell": {"a": 4.201, "c": 10.493}, "sites": [["La", "2c", 0.25, 0.25, 0.2514], ["Rh", "2a", 0.75, 0.25, 0], ["Rh", "2c", 0.25, 0.25, 0.6352], ["Ga", "2b", 0.75, 0.25, 0.5], ["As", "2c", 0.25, 0.25, 0.8677]], "relaxed_in": "r²SCAN", "starting_structure": "a calculated one from the Open Quantum Materials Database"}, "values": {"plasma_frequency_eV": 3.89, "rms_fermi_velocity_1e5_m_per_s": 3.72, "resistivity_times_mean_free_path_1e-16_ohm_m2": 13.3, "lowest_plasma_frequency_eV": 3.51, "highest_plasma_frequency_eV": 4.06, "resistivity_times_mean_free_path_along_best_axis_1e-16_ohm_m2": 12.0, "resistivity_times_mean_free_path_along_worst_axis_1e-16_ohm_m2": 17.0}, "ground_state": {"method": "r²SCAN", "program": "dft", "energy_above_hull_meV_per_atom": 75, "magnetic_order": "none"}, "notes_on_the_results": {"notes": ["The plasma frequency is 4.06 eV in the ab plane and 3.51 along c, with a root mean square of 3.89. On their own k-mesh, these sums have 0.78 states per eV and atom at the Fermi level.", "The resistivity times λ is 12.0 × 10⁻¹⁶ Ω m² in the ab plane and 17.0 along c, with a harmonic mean of 13.3."]}, "run_times": {"this_property": ["r²SCAN single point with band energies (10 atoms, 256 k-points, bands at 50 k-points): 21 s on 4 vCPUs (AMD EPYC).", "r²SCAN single point with band energies, 9 runs (10 atoms, 256 k-points): from 11 s (bands at 126 k-points) to 32 s (bands at 884 k-points) on 16 vCPUs (AMD EPYC), summing to 3.3 min.", "BoltzTraP2, band interpolation and Boltzmann transport, 5 runs (10 atoms, 8 bands): from 4 s (50 irreducible k-points) to 24 s (1,768 irreducible k-points) on 4 vCPUs (AMD EPYC), summing to 46 s.", "Together these used 58 vCPU-minutes."]}}